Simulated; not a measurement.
{"formula": "Mn3VTe8", "space_group": "R-3m", "property": "magnetic ground state among collinear orders", "method": {"name": "r²SCAN+rVV10", "program": "dft", "known_error": "On metals of V to Ni other than oxides and halides in our tests, it told rightly whether a magnet has a net moment or is an antiferromagnet in 82 of 96, made strong magnets' net moments 14% too large on average, and gave moments to 13 of 22 that have no magnetic order. Its competing phases and elements may have used any of our builds. Put on one zero, their energies agreed within 0.13 meV per atom in nine of ten, but about one magnetic run in fifty ended in another state."}, "notes": ["The moments are spins alone, and a site's is that within a sphere whose radius is about 0.4 of its atom's shortest bond.", "A label such as Te1 counts that element's sites, in the structure's order.", "The values with spin–orbit coupling rest on a further run, with no atom moved and the spins started along c. All the others leave it out.", "The polarisation is averaged over about 0.1 eV.", "Moments that are too large can reverse the polarisation's sign, as they do in iron.", "In our tests, without rVV10, r²SCAN made most magnetic metals' net moments too large, a few by over half. A weak moment can be several times too large, and even a large one may not be real."], "caution": "Some of these results are doubtful; see the notes after them.", "values": {"magnetic_order": "ferromagnetic", "kind_of_order_is_decided_in_this_method": false, "net_moment_μB_per_formula_unit": 10.78, "magnetisation_T": 0.39, "site_moments_μB": {"Mn": 3.59, "V": 1.83, "Te1": -0.19, "Te2": -0.19}, "spin_polarisation_at_fermi_level_percent": 57, "with_spin_orbit": {"sizes_of_spin_moments_μB": {"Mn": 3.61, "V": 1.87, "Te": 0.18}, "net_spin_moment_μB_per_formula_unit": 11.12}, "without_it_on_the_same_k_points": {"sizes_of_spin_moments_μB": {"Mn": 3.6, "V": 1.83, "Te": 0.19}, "net_spin_moment_μB_per_formula_unit": 10.87}, "list_of_orders": [{"order": "parallel spins", "energy_meV_per_magnetic_atom": 0}, {"order": "spins opposed in none of the Mn–Mn pairs at 3.82 Å and half at 6.75 Å", "energy_meV_per_magnetic_atom": 2.6}, {"order": "spins opposed in none of the Mn–Mn pairs at 3.82 Å and all at 6.75 Å", "energy_meV_per_magnetic_atom": 16.4}, {"order": "spins opposed in 2/3 of the Mn–Mn pairs at 3.82 Å and 2/3 at 6.75 Å", "energy_meV_per_magnetic_atom": 63}, {"order": "Mn opposed to V", "energy_meV_per_magnetic_atom": 107}]}, "structure": {"cell": {"a": 7.64, "c": 19.168}, "sites": [["Mn", "9d", 0.5, 0, 0.5], ["V", "3b", 0, 0, 0.5], ["Te", "6c", 0, 0, 0.2477], ["Te", "18h", 0.1666, 0.8334, 0.0847]], "relaxed_in": "r²SCAN+rVV10", "starting_structure": "a calculated one from the Alexandria database"}, "ground_state": {"method": "r²SCAN+rVV10", "program": "dft", "energy_above_hull_meV_per_atom": 30}, "notes_on_the_results": {"notes": ["By their coarse meshes of k-points, the list's energies can be several meV off.", "The magnetic order is undecided, since the lowest states are too close to rank with confidence. One of them has opposed spins and no net moment, and the values are for another.", "This is the lowest state found from ten collinear starts. The list's distances and energies, per Mn or V atom, are from rougher runs with fewer k-points, on the structure relaxed from parallel spins. With the two compared states relaxed and with the full k-points, the best other state lies 1.2 meV per Mn or V atom higher. The best other state turns over less often than the simplest orders do, as with two layers up and two down, or unevenly, as with one spin in four. Against parallel spins, the lowest of the simplest lies at +15.2 meV per Mn or V atom with the full k-points. The list leaves out further states, from +68 up."]}}